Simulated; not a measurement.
{"formula": "Ba5Zn2(BO3)4F2", "space_group": "C2/c", "property": "refractive index and optical absorption", "method": {"name": "r²SCAN by independent particles, moved to HSE06's gap, without excitons, local fields, phonons or spin–orbit coupling", "program": "dft", "known_error": "In our tests on 54 crystals with direct gaps over 1.2 eV, it missed the refractive index measured below the gap by 3% on average, while Abbe numbers were about a quarter too high, and absorption near the edge was often only half the measured."}, "notes": ["The remaining notes are on the crystal's structure and ground state.", "The gap in r²SCAN is typically 20 to 30% too narrow, by our tests."], "structure": {"cell": {"a": 25.793, "b": 7.285, "c": 8.008, "beta": 105.55}, "sites": [["Ba", "4e", 0, 0.0692, 0.25], ["Ba", "8f", 0.0747, 0.3893, 0.6651], ["Ba", "8f", 0.1675, 0.0935, 0.4035], ["Zn", "8f", 0.1911, 0.3456, 0.0167], ["B", "8f", 0.0767, 0.1929, 0.03], ["B", "8f", 0.225, 0.3477, 0.7239], ["O", "8f", 0.0244, 0.2525, 0.9605], ["O", "8f", 0.0874, 0.0168, 0.0912], ["O", "8f", 0.1171, 0.3184, 0.0282], ["O", "8f", 0.182, 0.2739, 0.7721], ["O", "8f", 0.2179, 0.4093, 0.556], ["O", "8f", 0.2242, 0.1438, 0.1644], ["F", "8f", 0.0776, 0.3123, 0.3512]], "relaxed_in": "r²SCAN", "starting_structure": "a calculated one from the Materials Project"}, "values": {"refractive_index_at_long_wavelengths": 1.71, "electronic_permittivity": 2.93, "refractive_index_at_589_nm": 1.73, "refractive_index_at_589_nm_by_polarisation": {"along b": 1.72, "at 15° from c": 1.73, "at 31° from a": 1.74}, "birefringence_at_long_wavelengths": 0.02, "birefringence_at_589_nm": 0.022, "abbe_number": 59, "onset_of_direct_absorption_at_1_per_μm_eV": 6.17, "onset_above_band_gap_eV": 0.68, "onset_of_direct_absorption_at_10_per_μm_eV": 7.09, "direct_absorption_at_589_nm_per_μm": 0, "efficiency_of_an_ideal_solar_cell_0.5_μm_thick_by_direct_absorption_percent": 0.0}, "ground_state": {"method": "r²SCAN", "program": "dft", "energy_above_hull_meV_per_atom": 0, "magnetic_order": "none"}, "notes_on_the_results": {"notes": ["Every transition is moved up by 1.17 eV, which makes the least direct gap 5.55 eV, as in HSE06. The band gap in HSE06 is 5.49 eV, and without phonons nothing is absorbed between the two.", "The transition across r²SCAN's least direct gap, at Γ, is forbidden or nearly so: its Kane energy 2|p|²/m is under 0.01 eV. The first transition at that point whose mean Kane energy is 1 eV or more lies 2.29 eV higher.", "Direct absorption that is under 1 per μm, but can still matter in a thick piece, begins at the least direct gap of 5.55 eV.", "Some polarisation reaches 1 per μm at 6.07 eV, and at 6.43 eV all of them do, a spread of 0.36 eV. The first polarisation lies nearly perpendicular to the bc plane and the last along b, 90° apart.", "Up to 13 eV, the mean ε₂, smoothed, has a peak of 3.4 at 9.8 eV.", "The onsets share the error of HSE06's gap. In our tests on crystals other than halides to which it gave 4 to 6 eV, HSE06 missed 14 measured band gaps by 0.4 eV on average, nearly always too narrow, and 28 edges of absorption by as much, either way."]}, "run_times": {"this_property": ["HSE06 single point with band energies (50 atoms, 9 k-points, bands at 5 k-points): 52 s on 16 vCPUs (AMD EPYC).", "r²SCAN single point with independent-particle optics, 2 runs (50 atoms, 24 k-points): 30 s (1 k-point for the optics, 137 empty bands) and 16 min (203 empty bands) on 16 vCPUs (AMD EPYC).", "Together these used 4.5 vCPU-hours."]}}